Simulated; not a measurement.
{"formula": "MgZnO2", "space_group": "Pmc2_1", "property": "point defect", "of": {"defect": "Li on Zn's site"}, "method": {"name": "DD-RSH-CAM supercell at one k-point, with the atoms relaxed from where r²SCAN left them after a search in PBEsol (or, for a state with two separate holes, where PBEsol+U then moved them), and corrected for its size, with r²SCAN's changes of energy in a larger supercell of 160 atoms", "program": "VASP 6.6.1, with our DFT code for the band gap and the permittivities, and pydefect 0.10.1 for the correction", "known_error": "Four deep acceptors' levels were 0.4 to 1.2 eV deeper than measured; those tests had no larger supercell and no relaxation in the hybrid. No level for a second hole on a separate O was checked against measurement."}, "notes": ["Charges from +1 to −1 were calculated, in a supercell of 64 atoms whose images lie 10.0 Å apart. There, at one mean-value k-point, away from Γ, VASP relaxed 14 defect structures with PBEsol, and then, with r²SCAN, the best at each charge that the defect held. A relaxation stops, often at its first step in the second functional, once it is predicted to gain under 4 meV more in the first or 8 meV in the second, and that gain is counted. One that runs out of steps may have up to 50 meV left. The size correction (after Kumagai and Oba) uses a static permittivity of 6.5 to 7.7 by axis.", "The remaining notes are on the crystal's structure and ground state.", "The gap in r²SCAN is typically 20 to 30% too narrow, by our tests."], "caution": "Some of these results are doubtful; see the notes after them.", "values": {"host_band_gap_eV": 5.74, "stable_charges": [1, 0, -1], "further_charges_may_be_stable": true, "transition_levels": [{"charges": "+1/0", "above_valence_band_eV": 1.57, "below_conduction_band_eV": 4.17}, {"charges": "0/-1", "above_valence_band_eV": 2.46, "below_conduction_band_eV": 3.28}], "capture_of_a_carrier": {"charge_before": 0, "captures": "electron", "zero_phonon_line_eV": 3.28, "relaxation_energy_eV": 1.44, "mean_phonon_energy_meV": 52, "huang_rhys_factor": 27.8, "classical_barrier_to_nonradiative_capture_eV": 0.59, "emission_peak_if_radiative_eV": 1.84, "emission_width_at_300_K_eV": 0.74}}, "structure": {"cell": {"a": 3.265, "b": 5.614, "c": 5.153}, "sites": [["Mg", "2a", 0, 0.1706, 0], ["Zn", "2b", 0.5, 0.3329, 0.5002], ["O", "2a", 0, 0.1638, 0.6163], ["O", "2b", 0.5, 0.3324, 0.1146]], "relaxed_in": "r²SCAN", "starting_structure": "an ordered model of a disordered alloy, made by putting other elements into a structure from the Materials Project or the Crystallography Open Database and relaxing it with the learned potential PET-OMat"}, "ground_state": {"method": "r²SCAN", "program": "our DFT code", "energy_above_hull_meV_per_atom": 51, "magnetic_order": "none"}, "notes_on_the_results": {"notes": ["VASP then relaxed the perfect cell and three of the defect's structures in DD-RSH-CAM, on the same lattice. The perfect cell's atoms moved by up to 0.01 Å, which gained 0.01 eV, and the defect's structures were given the same moves beforehand. The valence-band top is the perfect cell's highest level, moved by r²SCAN's step from its k-point to the true top. The gap of 5.74 eV is DD-RSH-CAM's by our DFT code on r²SCAN's structure, plus the 0.01 eV by which relaxing widened it at the cell's k-point. DD-RSH-CAM's share of exact exchange falls from 100% at short range to 30% at long range, which is the inverse of the crystal's electronic permittivity, and is half way between at 0.3 Å.", "With r²SCAN, VASP also relaxed the states that are stable or nearly so in a larger supercell, of 160 atoms whose images lie 13.1 Å apart, and corrected them likewise. That changed their energies by +0.04 eV at +1, −0.01 eV at 0 and −0.01 eV at −1. DD-RSH-CAM wasn't run in that cell, and its energies at those charges are given the same changes.", "At a charge of +1, DD-RSH-CAM was also run on a state with two holes on separate O atoms and parallel spins, which PBEsol and r²SCAN seldom keep. For its structure, VASP relaxed the state at a charge of 0 in PBEsol with a Hubbard U of 7 eV on O's 2p shell. It then started a second hole on each of two likely O atoms nearby, in turn, and kept the lowest result. The atoms' moves as that hole settled were added to the structure that the hybrid has at 0, and the hybrid relaxed them from there. No energy here includes the U. That state takes the same change from the larger supercell as the state at a charge of 0, and not the change at +1, which is another structure's. With its holes 3.5 Å apart, and 1.9 and 2.3 Å from the defect, it lies 0.18 eV below the search's own state at a charge of +1, and so is the one that counts. The search's state has no spin, and holds both holes in an O–O bond of 1.47 Å, a peroxide. The search may have missed a peroxide on another pair of O atoms that is lower than either state. That would put the second hole's level further above the valence-band top, and could leave the charge between the two levels unstable. The separate holes were calculated on no other pair of O atoms, nor with opposed spins, so a state with two holes may lie lower than any here. Nor was a third hole started on a further O, which might add a level.", "As the Fermi level rises through the gap, the defect's charge goes from +1 to 0, then −1. (+1/0) lies 1.57 eV above the valence-band top and 4.17 eV below the conduction-band bottom. (0/−1) lies 2.46 eV above the valence-band top and 3.28 eV below the conduction-band bottom.", "Counting from the valence-band top, the study from r²SCAN's energies, in HSE06's gap of 3.9 eV, has (0/−1) at 1.21 eV. That puts (0/−1) 2.65 eV below HSE06's conduction-band bottom. That study's energy at a charge of 0 isn't plain r²SCAN's, whose self-interaction tends to spread a carrier. The trapped hole's energy is taken from its orbital, as calculated in the same structure without that carrier.", "At a charge of −1, it has 4 O at 2.01 Å, where Zn had 4 O at 1.98 Å. At a charge of 0, with one unpaired electron and 90% of the atoms' spin on one O, it has 3 O at 1.90 Å, where Zn had 4 O at 1.98 Å, and lies 0.4 Å off the site. At a charge of +1, with two unpaired electrons and 89% of the atoms' spin on two O, it has 3 O at 1.84 to 1.94 Å, where Zn had 4 O at 1.98 Å, and lies 0.4 Å off the site.", "The defect's own relaxation in DD-RSH-CAM gained 0.02 eV at +1, 0.16 eV at 0 and 0.01 eV at −1. With self-interaction taken out, the study in r²SCAN traps a hole 1.21 eV from the valence-band top, at a charge of 0. Methods can differ by half an eV or more on such a carrier, even on one structure.", "At a charge of 0 the defect can capture an electron from the conduction-band bottom, which frees 3.28 eV. The atoms then move, by 2.7 amu^½ Å in mass-weighted distance, and give 1.44 eV to phonons, so the emission peaks at 1.84 eV. Of that relaxation, 0.31 eV is the correction for the cell's size, mostly for the ions' polarisation beyond it. The motion and its forces are only those within the cell. By the forces that set off that motion, the phonons' mean energy is 52 meV, and so the Huang–Rhys factor is 28. That makes the band 0.64 eV wide at half its height in the cold, and 0.74 eV at 300 K. The two states' parabolas cross 0.59 eV up, which is the classical barrier to capture without light. Any error in DD-RSH-CAM's gap passes into these energies. Stiff modes rule the phonons' mean energy, so the Huang–Rhys factor is a lower bound. This hybrid's light wasn't checked against measurement.", "Except in the state with two separate holes, each charge's spin was chosen in PBEsol, at a k-point that splits degenerate levels, so a higher one may be the true one. Only the nearest neighbours are listed, so longer bonds may be left out.", "In the study in r²SCAN, the defect traps its first hole 1.08 eV more deeply than the perfect crystal does, and in the hybrid it binds its second 0.89 eV less deeply than its first. So the last hole at a charge of +1 may be bound hardly more deeply, if at all, than one that traps itself in the perfect crystal: it may belong or pass to the host, and that charge may not be stable. In our tests on nine oxides of Zn, Cd or main-group metals, DD-RSH-CAM's gap was always wider than the measured one, by 0.7 eV on average. So this gap may be too wide, and levels may lie nearer one edge or both than is given.", "Another form of this crystal is 1 meV per atom lower, so this one may be unstable to a distortion that this supercell can't hold."]}, "run_times": {"this_property": ["Our DFT code, r²SCAN DFPT permittivity and Born charges with their ground state (8 atoms, 160 k-points, further k-points of its own for the field's response): 12 s on 16 vCPUs (AMD EPYC).", "Our DFT code, RPA@r²SCAN dielectric matrix at one q-point with its ground state (8 atoms, 4 k-points, 848 empty bands, 150 eV screening cutoff): 17 s on 4 vCPUs (AMD EPYC).", "Our DFT code, DD-RSH-CAM single point (8 atoms, 108 k-points): 22 s on 16 vCPUs (AMD EPYC).", "Our DFT code, DD-RSH-CAM's screened stand-in single point with band energies (8 atoms, 108 k-points, bands at 4 k-points): 39 s on 16 vCPUs (AMD EPYC).", "Our DFT code, r²SCAN single point (8 atoms, 90 k-points): 12 s on 4 vCPUs (Intel Xeon).", "Our DFT code, HSE06 single point with band energies (8 atoms, 108 k-points, bands at 4 k-points): 38 s on 16 vCPUs (AMD EPYC).", "Our DFT code, r²SCAN single point with band energies (8 atoms, 250 k-points, bands at 4 k-points): 14 s on 4 vCPUs (Intel Xeon).", "Our DFT code, r²SCAN DFPT Γ-point phonons, permittivity and Born charges with their ground state (8 atoms, 160 k-points, further k-points of its own for the field's response): 16 s on 16 vCPUs (AMD EPYC).", "pydefect, finite-size charge corrections, 25 runs: 2 to 4 s each on 4 vCPUs, summing to 65 s.", "Its runs, timed or not, include those on the perfect crystal, and the semilocal search for the defect's structures."]}}